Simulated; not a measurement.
{"formula": "Y3In2Al", "space_group": "P4/mmm", "property": "Bader charges", "method": {"name": "r²SCAN, with Bader's analysis of the density", "program": "our DFT code", "known_error": "In our tests on over 100 crystals, our DFT code's and VASP's mean charges of an element differed by 0.01 e in the median, and by about 0.3 e at most, in perchlorates, where our DFT code's match a calculation with all the electrons."}, "notes": ["A Bader charge is not an oxidation state: in a salt it's usually smaller, and in an alloy it also counts how the atoms share the space.", "Our own script averages the atoms' charges, and gives any maximum of the density on a bond between two like atoms of a non-metal or metalloid to those atoms.", "Electrons between the atoms, as in an electride, count as an atom's unless the density has a maximum there."], "structure": {"cell": {"a": 3.689, "c": 11.202}, "sites": [["Y", "1a", 0, 0, 0], ["Y", "2g", 0, 0, 0.3422], ["In", "2h", 0.5, 0.5, 0.1712], ["Al", "1d", 0.5, 0.5, 0.5]], "relaxed_in": "r²SCAN", "starting_structure": "a calculated one from the Alexandria database"}, "values": {"mean_charges_e": {"Y": 1.38, "In": -1.36, "Al": -1.41}, "mean_basin_volumes_Å3": {"Y": 18.3, "In": 33.5, "Al": 30.5}}, "ground_state": {"method": "r²SCAN", "program": "our DFT code", "energy_above_hull_meV_per_atom": 56, "magnetic_order": "none"}, "run_times": {"this_property": ["Our DFT code, r²SCAN single point with Bader charges (6 atoms, 588 k-points): 12 s on 4 vCPUs (AMD EPYC)."]}}